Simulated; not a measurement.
{"formula": "CaWF5", "space_group": "P2_1/c", "property": "magnetic ground state among collinear orders", "method": {"name": "r²SCAN+U (U = 3 eV on W)", "program": "dft", "known_error": "On oxides and halides with a U in our tests, it told rightly whether a magnet has a net moment or is an antiferromagnet in 158 of 184, missed measured ordered moments by 0.3 μB on average, and gave an order to 10 of 11 that really have none. Its competing phases and elements may have used any of our builds. Put on one zero, their energies agreed within 0.13 meV per atom in nine of ten, but about one magnetic run in fifty ended in another state."}, "notes": ["The moments are spins alone, and a site's is that within a sphere whose radius is about 0.4 of its atom's shortest bond. That holds only a third to three quarters of a 4d or 5d ion's spin.", "A label such as F2 counts that element's sites, in the structure's order.", "The values with spin–orbit coupling rest on a further run, with no atom moved and the spins started along c. All the others leave it out.", "The gap in r²SCAN+U may be too narrow, but a U on Mo or W can also open a gap in a crystal that is really a metal.", "The magnetic orders were compared without spin–orbit coupling, which is strong on W, and can change which is lowest."], "caution": "Some of these results are doubtful; see the notes after them.", "structure": {"cell": {"a": 5.498, "b": 10.861, "c": 7.68, "beta": 109.31}, "sites": [["Ca", "4e", 0.0307, 0.0161, 0.2543], ["W", "4e", 0.3903, 0.246, 0.6014], ["F", "4e", 0.0935, 0.1151, 0.5524], ["F", "4e", 0.1433, 0.1048, 0.0017], ["F", "4e", 0.3061, 0.6374, 0.3529], ["F", "4e", 0.3696, 0.1734, 0.3446], ["F", "4e", 0.3743, 0.6, 0.8001]], "relaxed_in": "r²SCAN+U (U = 3 eV on W)", "starting_structure": "a calculated one from the Materials Project"}, "values": {"magnetic_order": "ferromagnetic", "kind_of_order_is_decided_in_this_method": false, "net_moment_μB_per_formula_unit": 3.0, "magnetisation_T": 0.32, "site_moments_μB": {"W": 1.44, "F2": 0.03, "F3": 0.04, "F4": 0.05, "F5": 0.04}, "with_spin_orbit": {"sizes_of_spin_moments_μB": {"W": 1.41}, "net_spin_moment_μB_per_formula_unit": 2.96}, "without_it_on_the_same_k_points": {"sizes_of_spin_moments_μB": {"W": 1.44}, "net_spin_moment_μB_per_formula_unit": 3.0}, "list_of_orders": [{"order": "parallel spins", "energy_meV_per_magnetic_atom": 0}, {"order": "spins opposed in none of the W–W pairs at 3.84 Å, none at 5.50 Å and half at 5.80 Å", "energy_meV_per_magnetic_atom": 0.1}, {"order": "spins opposed in none of the W–W pairs at 3.84 Å, none at 5.50 Å and all at 5.80 Å", "energy_meV_per_magnetic_atom": 0.1}, {"order": "spins opposed in none of the W–W pairs at 3.84 Å, all at 5.50 Å and all at 5.80 Å", "energy_meV_per_magnetic_atom": 0.1}, {"order": "spins opposed in all of the W–W pairs at 3.84 Å, none at 5.50 Å and none at 5.80 Å", "energy_meV_per_magnetic_atom": 3.0}]}, "ground_state": {"method": "r²SCAN+U", "program": "dft", "energy_above_hull_meV_per_atom": 56}, "notes_on_the_results": {"notes": ["By their coarse meshes of k-points, the list's energies can be several meV off.", "Another structure of this formula, one from the Materials Project in space group C2/c, lies 7 meV per atom below the crystal.", "The lowest calculated mixture of competing phases rests on the fitted energy of W, with which that metal's compounds are usually off by 0.1 eV for each of its atoms, and seldom by over 0.3. Alloys and other metal-rich compounds of W are left out in r²SCAN+U, and one of them might lower the mixture.", "The magnetic order is undecided, since the lowest states are too close to rank with confidence. One of them has opposed spins and no net moment, and the values are for another.", "This is the lowest state found from 16 collinear starts. The list's distances and energies, per W, are from rougher runs with fewer k-points, on the structure relaxed from parallel spins. The gap depends on the order: in r²SCAN+U and on the same k-points, another state, with opposed spins and no net moment, has a gap that is 0.15 eV wider. In the rougher runs, an opposed order at +3.0 meV per W has a gap in r²SCAN+U that is 0.26 eV wider than parallel spins'. The list leaves out further states, from +0.1 up."]}}